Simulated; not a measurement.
{"formula": "CrAs", "space_group": "Pnma", "property": "the elastic constants, and the bulk, shear and Young's moduli", "method": {"name": "small strains, starting from the crystal as relaxed in rVV10", "program": "VASP 6.6.1", "run_in": "rVV10", "as_run": ["VASP strained the relaxed crystal, in rVV10."], "in_general": "The cell is strained slightly along each independent direction, its atoms are relaxed, and the elastic constants are read from the stresses, in the ground state's own method and magnetic order. The moduli are Hill's means for a dense polycrystal at 0 K. They say how a perfect crystal gives at first, and nothing of when it yields or breaks. Our DFT code, VASP or ABINIT gives the forces and stresses, and our own scripts fit the constants to them. Outside our DFT code they also relax the atoms, and they correct VASP's stress for its cutoff."}, "notes": ["VASP strained the relaxed crystal, in rVV10."], "structure": {"cell": {"a": 5.574, "b": 3.688, "c": 6.217}, "sites": [["Cr", "4c", 0.0105, 0.25, 0.2049], ["As", "4c", 0.2014, 0.25, 0.5832]], "relaxed_in": "rVV10", "starting_structure": "a measured one from the Crystallography Open Database"}, "values": {"bulk_modulus_in_GPa": 82, "shear_modulus_in_GPa": 65, "Young's_modulus_in_GPa": 154}, "notes_on_the_results": {"notes": ["Elastic constants in GPa (atoms relaxed under strains of about 2%, x along a and y in the plane of a and b): C₁₁ = 156, C₁₂ = 59.4, C₁₃ = 59.8, C₂₂ = 144, C₂₃ = 34.7, C₃₃ = 137, C₄₄ = 46.2, C₅₅ = 106, C₆₆ = 105.", "A polycrystal, by Hill's mean: bulk modulus 81.9 GPa, shear modulus 64.8 GPa, Young's modulus 154 GPa, Poisson's ratio 0.19."]}, "run_times": {"this_calculation": ["The learned potential PET-OMat, finite-difference Hessian to precondition DFT's relaxation, 7 runs (8 atoms): 8 to 11 s each on 4 vCPUs (Intel Xeon), summing to 66 s.", "VASP, rVV10 relaxation in a fixed cell for the elastic constants, 7 runs (8 atoms, 2,376 k-points, spin-polarised): from 56 min (3 steps) to 4.3 h (4 steps) on 16 vCPUs, summing to 22 h.", "Together these used 352 vCPU-hours."]}}